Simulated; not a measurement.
{"formula": "Ba2La3Si3O12F", "space_group": "P6_3/m", "property": "surface energy and band edges", "of": {"face": "(1 0 -1 1)", "termination": "half a plane of O, with half a plane of La at 0.52 Å, O at 0.74 Å, half a plane of O at 0.98 Å and Si at 1.26 Å beneath it as cut"}, "method": {"name": "r²SCAN on a slab, with HSE06 for the band edges that are marked so", "program": "dft", "known_error": "In our tests on ten faces, ionisation energies were on average 0.4 eV off in HSE06 and 0.8 in r²SCAN, and up to 1.1 and 1.7 too low (MgO), and seven faces' affinities 0.3 and 0.4 eV off on average, and up to 0.9 and 1.2; the surface energy is untested."}, "notes": ["The band edges are the crystal's own, and leave out the face's states in the gap.", "The cut isn't flat, but goes round some atoms.", "The cut breaks 8.9 La–O (2.49 to 2.52 Å), 5.3 Ba–O (2.67 Å) and 1.8 La–F (2.52 Å) bonds per nm², for the two new faces together.", "The slab is bare and stoichiometric. A learned potential (PET-OMat) chose its cut and starting positions, from which r²SCAN relaxed it, with its middle held. A reconstruction may have been missed.", "The remaining notes are on the crystal's structure and ground state.", "The gap in r²SCAN is typically 20 to 30% too narrow, by our tests."], "caution": "Some of these results are doubtful; see the notes after them.", "values": {"surface_energy_J_per_m2": 1.02, "ionisation_energy_eV": 5.67, "electron_affinity_eV": 0.31, "ionisation_energy_hse06_eV": 6.4, "electron_affinity_hse06_eV": -0.27, "gap_at_face_eV": 3.73, "filled_surface_states_above_valence_top_eV": 0.47, "empty_surface_states_below_conduction_bottom_eV": 1.16, "tensile_surface_stress_averaged_over_directions_N_per_m": 0.0, "outer_atoms_move_out_from_slab_middle_A": {"O": -0.16}}, "structure": {"cell": {"a": 9.937, "c": 7.395}, "sites": [["Ba", "4f", "1/3", "2/3", 0.0029], ["La", "6h", 0.2566, 0.0071, 0.25], ["Si", "6h", 0.0193, 0.638, 0.25], ["O", "6h", 0.0906, 0.5211, 0.25], ["O", "6h", 0.457, 0.2882, 0.25], ["O", "12i", 0.0866, 0.7555, 0.0752], ["F", "2a", 0, 0, 0.25]], "relaxed_in": "r²SCAN", "starting_structure": "a calculated one from the Open Quantum Materials Database", "slab": {"atoms": 126, "thickness_A": 16.8, "surface_cell": {"a": 9.94, "b": 12.39, "gamma": 66.4}}}, "ground_state": {"method": "r²SCAN", "program": "dft", "energy_above_hull_meV_per_atom": 0, "magnetic_order": "none"}, "notes_on_the_results": {"notes": ["Relaxing moves O atoms by up to 1.2 Å, so the values are of a face that has rearranged, and may no longer end as it was cut.", "The lowest of the face's empty states lies only 1.47 eV under the vacuum level, and so may reach well outside the face."]}, "run_times": {"this_property": ["The learned potential PET-OMat, first guess at the structure, which DFT may not use (42 atoms): 12 s on 4 vCPUs (AMD EPYC).", "The learned potential PET-OMat, screening and relaxations of candidate slabs, 4 runs: from 4.0 min (at most 128 atoms, 1 face) to 21 min (at most 200 atoms, 6 faces) on 16 vCPUs, summing to 39 min.", "r²SCAN relaxation in a fixed cell, 7 runs (4 k-points, cell with vacuum): from 37 s (84 atoms, 8 steps) to 2.3 min (210 atoms, 7 steps) on 16 vCPUs (AMD EPYC), summing to 9.8 min.", "r²SCAN single point, 10 runs (cell with vacuum): from 13 s (84 atoms, 4 k-points) to 79 s (210 atoms, 4 k-points) on 16 vCPUs (AMD EPYC), summing to 6.3 min.", "r²SCAN single point, 3 runs (42 atoms): from 18 s (24 k-points) to 37 s (30 k-points) on 4 vCPUs (AMD EPYC), summing to 79 s.", "r²SCAN single point with band energies, 3 runs (cell with vacuum): from 84 s (126 atoms, 9 k-points, bands at 6 k-points) to 6.0 min (210 atoms, 4 k-points, bands at 14 k-points) on 16 vCPUs (AMD EPYC), summing to 9.3 min.", "r²SCAN single point with band energies, 2 runs (42 atoms, bands at 1 k-point): 12 s (12 k-points) and 15 s (3×3×3 k-mesh) on 4 vCPUs (AMD EPYC).", "HSE06 single point (42 atoms, 12 k-points): 21 s on 16 vCPUs (AMD EPYC).", "HSE06 single point, 3 runs (cell with vacuum): from 79 s (84 atoms, 4 k-points) to 94 s (126 atoms, 1 k-point) on 16 vCPUs (AMD EPYC), summing to 4.3 min.", "Together these used 18 vCPU-hours.", "These runs were for 4 cuts of its faces together."]}}